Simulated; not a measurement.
{"formula": "Ca4AuSn3", "space_group": "P4/mmm", "property": "relaxed structure and formation energy", "method": {"name": "r²SCAN", "program": "dft", "known_error": "On alloys and other crystals with few anions or none in our tests, it missed measured formation enthalpies by 0.05 eV per atom and volumes by 1.5% on average. Its competing phases and elements may have used any of our builds. Put on one zero, their energies agreed within 0.13 meV per atom in nine of ten, but about one magnetic run in fifty ended in another state."}, "notes": ["A learned potential took the relaxation's first steps, and DFT finished it. No distortion of lower symmetry was looked for, except any that an order of spins or orbitals brings, so the crystal may be unstable against one.", "The values with spin–orbit coupling rest on a further run, with no atom moved. All the others leave it out.", "The hull is built from a list of measured and predicted phases of these elements, in the same method. Most of those were relaxed by a learned potential and then loosely by DFT, which in a few left the potential's cell as it was.", "In our tests the cohesive energies of 22 transition metals missed by 0.4 eV per atom on average, and a compound carries its elements' errors in proportion.", "The states at the Fermi level are averaged over about 0.1 eV.", "A label such as Ca1 counts that element's sites, in the structure's order.", "The formation energy is relative to fcc Ca, fcc Au and grey Sn.", "Our list of phases has no other structure of this formula, so none was compared.", "r²SCAN puts grey tin, the reference for Sn, about 0.1 eV per atom too far below white tin, the metal (against the real difference in Mehl et al., arXiv:2010.07168). So a metal's formation energy can be about 0.1 eV too high for each Sn atom, as our fit to measured intermetallics also finds, with a wide scatter. That changes its energy above the hull only where elemental Sn is a competing phase."], "values": {"formation_energy_eV_per_atom": -0.727, "energy_above_hull_meV_per_atom": 51, "cohesive_energy_eV_per_atom": 3.42, "band_gap_eV": 0.0, "states_at_fermi_level_per_eV_per_atom": 0.38, "unenhanced_sommerfeld_coefficient_mJ_per_K2_per_mol_of_atoms": 0.89, "density_g_per_cm3": 5.52, "volume_Å3_per_atom": 26.81, "magnetic_order": "none", "formation_energy_with_spin_orbit_eV_per_atom": -0.728, "band_gap_with_spin_orbit_eV": 0.0, "states_at_fermi_level_with_spin_orbit_per_eV_per_atom": 0.38, "dimensions_of_bonding": 3, "is_polar": false, "nearest_neighbours_Å": {"Ca–Au": 3.11, "Ca–Sn": 3.33}, "neighbours": {"Ca1": "4 Au at 3.11 Å, 4 Sn at 3.33 Å and 4 Ca at 3.55 Å", "Ca2": "8 Sn (4 at 3.35 and 4 at 3.38 Å) and 4 Ca at 3.55 Å", "Au": "8 Ca at 3.11 Å and 4 Au at 3.55 Å", "Sn1": "8 Ca at 3.38 Å and 4 Sn at 3.55 Å [cuboctahedron]", "Sn2": "8 Ca (4 at 3.33 and 4 at 3.35 Å) and 4 Sn at 3.55 Å"}, "lowest_mixture_of_other_formulas": [{"formula": "CaSn", "space_group": "Cmcm", "share_of_atoms": 0.583, "formation_energy_eV_per_atom": -0.75, "structure_is_from": "the Materials Project"}, {"formula": "Ca3Au3Sn", "space_group": "Pnma", "share_of_atoms": 0.292, "formation_energy_eV_per_atom": -0.839, "structure_is_by_analogy": true}, {"formula": "Ca2Sn", "space_group": "Pnma", "share_of_atoms": 0.125, "formation_energy_eV_per_atom": -0.766, "structure_is_from": "the Materials Project"}], "energy_above_that_mixture_meV_per_atom": 51}, "structure": {"cell": {"a": 3.552, "c": 16.997}, "sites": [["Ca", "2g", 0, 0, 0.108], ["Ca", "2g", 0, 0, 0.3671], ["Au", "1c", 0.5, 0.5, 0], ["Sn", "1d", 0.5, 0.5, 0.5], ["Sn", "2h", 0.5, 0.5, 0.2367]], "relaxed_in": "r²SCAN", "before_relaxation": {"source": "a calculated one from the Alexandria database", "space_group": "P4/mmm", "cell": {"a": 3.549, "c": 17.207}, "sites": [["Ca", "2g", 0, 0, 0.1082], ["Ca", "2g", 0, 0, 0.3675], ["Au", "1c", 0.5, 0.5, 0], ["Sn", "1d", 0.5, 0.5, 0.5], ["Sn", "2h", 0.5, 0.5, 0.2375]]}}, "notes_on_the_results": {"notes": ["The relaxed crystal is itself among the listed phases, one from Alexandria.", "No moments survive from a start with parallel spins."]}, "run_times": {"relaxation_and_ground_state": ["The learned potential PET-MAD, first guess at the structure, which DFT may not use (8 atoms): 11 s on 4 vCPUs (Intel Xeon).", "r²SCAN single point, 4 runs (8 atoms): from 8 s (196 k-points, light settings) to 13 s (50 k-points, spin-polarised) on 4 vCPUs (AMD EPYC), summing to 42 s.", "r²SCAN relaxation (8 atoms, 256 k-points, 4 steps): 7 s on 16 vCPUs (AMD EPYC).", "r²SCAN single point with band energies (8 atoms, 256 k-points, bands at 130 k-points): 8 s on 16 vCPUs (AMD EPYC).", "r²SCAN single point with density of states (8 atoms, 98 k-points, 784-point k-mesh for the density of states): 19 s on 4 vCPUs (AMD EPYC).", "r²SCAN+SOC single point with density of states (8 atoms, 98 k-points, 784-point k-mesh for the density of states): 20 s on 16 vCPUs (AMD EPYC).", "Together these used 14 vCPU-minutes."]}}